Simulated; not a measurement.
{"formula": "RbAgHgBr5", "space_group": "C2/c", "property": "electric field gradients and quadrupole couplings", "method": {"name": "r²SCAN+rVV10", "program": "dft", "known_error": "These runs use's own PAW data, which differ from the ground state's."}, "notes": ["The gradients are for atoms at rest. Vzz is the tensor's principal value of largest size. A coupling is the size of eQVzz/h, for the isotope's tabulated quadrupole moment Q (Stone, IAEA, INDC(NDS)-0833, 2021). A site's number counts its element's sites in the structure's order.", "Spin–orbit coupling is left out, which can move the gradients at and beside Hg. In our tests it moved some heavy elements' by next to nothing, and Bi's in Bi₂Se₃ by over half.", "We haven't compared a gradient at Hg with measurement, so the known error doesn't cover it.", "The remaining notes are on the crystal's structure and ground state.", "By the formula's charges, there are holes on its Ag, its Hg or its anions, which r²SCAN+rVV10 may spread too far. So the real crystal may have moments or a gap, as most other salts with such holes do in our calculations."], "caution": "Some of these results are doubtful; see the notes after them.", "structure": {"cell": {"a": 8.465, "b": 13.464, "c": 9.83, "beta": 109.57}, "sites": [["Rb", "4e", 0, 0.3296, 0.25], ["Ag", "4a", 0, 0, 0], ["Hg", "4e", 0, 0.6645, 0.25], ["Br", "4e", 0, 0.0659, 0.25], ["Br", "8f", 0.0844, 0.2155, 0.5794], ["Br", "8f", 0.1822, 0.4629, 0.9519]], "relaxed_in": "r²SCAN+rVV10", "starting_structure": "a calculated one from the Alexandria database"}, "values": {"sites": {"Rb": {"Vzz_1e21_V_per_m2": -2.9, "asymmetry": 0.89, "isotope": "87Rb", "quadrupole_coupling_size_MHz": 9.38, "highest_NQR_line_MHz": 5.27}, "Ag": {"Vzz_1e21_V_per_m2": -5.58, "asymmetry": 0.82}, "Hg": {"Vzz_1e21_V_per_m2": 21.0, "asymmetry": 0.21, "Vzz_axis": "at 75° to its shortest bond (to Br)", "isotope": "201Hg", "quadrupole_coupling_size_MHz": 196, "highest_NQR_line_MHz": 98.9}, "Br1": {"Vzz_1e21_V_per_m2": 50.3, "asymmetry": 0.26, "isotope": "79Br", "quadrupole_coupling_size_MHz": 375, "highest_NQR_line_MHz": 190}, "Br2": {"Vzz_1e21_V_per_m2": 35.5, "asymmetry": 0.03, "isotope": "79Br", "quadrupole_coupling_size_MHz": 265, "highest_NQR_line_MHz": 133}, "Br3": {"Vzz_1e21_V_per_m2": 32.8, "asymmetry": 0.73, "isotope": "79Br", "quadrupole_coupling_size_MHz": 245, "highest_NQR_line_MHz": 133}}}, "ground_state": {"method": "r²SCAN+rVV10", "program": "dft", "energy_above_hull_meV_per_atom": 67, "magnetic_order": "none"}, "notes_on_the_results": {"notes": ["At Rb, Ag, Br1, Br2 and Br3, a coarser mesh of k-points may change the gradient by up to a quarter, or by 0.04 × 10²¹ V/m² where it is small.", "Where the asymmetry is near 1, Vzz's sign and axis say little."]}, "run_times": {"this_property": ["r²SCAN+rVV10 single point with electric field gradients (16 atoms, 384 k-points): 62 s on 16 vCPUs (Intel Xeon).", "r²SCAN+rVV10 single point with electric field gradients on a coarser k-mesh as a check (16 atoms, 192 k-points): 39 s on 4 vCPUs (Intel Xeon).", "Together these used 19 vCPU-minutes."]}}